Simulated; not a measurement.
{"formula": "HfCoSb", "space_group": "F-43m", "property": "elastic stiffness", "method": {"name": "r²SCAN, from the stresses under strains of about 1% with the atoms relaxed, at 0 K", "program": "dft", "known_error": "In our tests of r²SCAN on semiconductors and insulators without moments, the bulk modulus was typically 6% from the measured one (167 crystals), and the shear modulus 4%, mostly too high (57)."}, "notes": ["The constants are the independent ones, in Voigt's notation.", "The first three moduli are a polycrystal's, as Hill's means of Reuss's and Voigt's bounds, and they give the sound speeds and the Debye temperature. The hydrostatic bulk modulus is a single crystal's, in the limit of zero pressure. The minimum conductivity is Cahill's estimate of what vibrations alone would carry in the same solid fully disordered, at high temperature, and isn't the crystal's.", "An elastically stable crystal can still have unstable vibrations.", "The values leave out spin–orbit coupling.", "The remaining notes are on the crystal's structure and ground state.", "The gap in r²SCAN is typically 20 to 30% too narrow, by our tests."], "values": {"bulk_modulus_GPa": 153, "shear_modulus_GPa": 91.5, "young_modulus_GPa": 229, "poisson_ratio": 0.25, "elastically_stable": true, "elastic_constants_GPa": {"C11": 301, "C12": 79.1, "C44": 80.5}, "density_g_per_cm3": 10.9, "hydrostatic_bulk_modulus_GPa": 153, "bulk_modulus_bounds_GPa": [153, 153], "shear_modulus_bounds_GPa": [90.4, 92.7], "universal_anisotropy_index": 0.13, "bulk_over_shear_modulus": 1.67, "young_moduli_along_x_y_z_GPa": [268, 268, 268], "linear_compressibilities_along_x_y_z_per_TPa": [2.18, 2.18, 2.18], "longitudinal_sound_speed_km_per_s": 5.03, "transverse_sound_speed_km_per_s": 2.9, "mean_sound_speed_km_per_s": 3.22, "debye_temperature_K": 364, "minimum_lattice_thermal_conductivity_W_per_m_K": 0.87}, "measured": ["Measured: Debye temperature 341 K (from elastic constants, from measured speeds of sound).", "Measured: Debye temperature 340 K (polycrystal, from elastic constants, from speeds of sound).", "Measured: Young's modulus 192 GPa (half-Heusler, polycrystal, PEM).", "Measured: Young's modulus 192 GPa (sound velocities).", "Measured: Young's modulus 192 GPa (half-Heusler, polycrystal, spark plasma sintered, PEM).", "Measured: longitudinal speed of sound 4.743 km/s.", "Measured: longitudinal speed of sound 4.703 km/s (half-Heusler, ceramic).", "Measured: transverse speed of sound 2.709 km/s (half-Heusler, ceramic)."], "structure": {"cell": {"a": 6.028}, "sites": [["Hf", "4a", 0, 0, 0], ["Co", "4c", 0.25, 0.25, 0.25], ["Sb", "4b", 0.5, 0.5, 0.5]], "relaxed_in": "r²SCAN", "starting_structure": "a calculated one from the Open Quantum Materials Database"}, "ground_state": {"method": "r²SCAN", "program": "dft", "energy_above_hull_meV_per_atom": 0, "magnetic_order": "none"}, "run_times": {"this_property": ["r²SCAN relaxation in a fixed cell for the elastic constants, 2 runs (3 atoms, 7×7×7 k-mesh): 15 s (4 steps) and 17 s (3 steps) on 4 vCPUs (AMD EPYC)."]}}